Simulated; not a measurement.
{"formula": "TlCrSeO6", "space_group": "P312", "property": "electric field gradients and quadrupole couplings", "method": {"name": "r²SCAN", "program": "dft", "known_error": "In our tests on 74 crystals, none a known magnet or with a U, 83 quadrupole couplings lay typically 10% from the measured ones, but small ones can be far off, and in four salts with nearly degenerate d orbitals Fe's Mössbauer splittings were mostly 1.6 to 3 times too large."}, "notes": ["The gradients are for atoms at rest. Vzz is the tensor's principal value of largest size. A coupling is the size of eQVzz/h, for the isotope's tabulated quadrupole moment Q (Stone, IAEA, INDC(NDS)-0833, 2021).", "Spin–orbit coupling is left out, which can move the gradients at and beside Tl. In our tests it moved some heavy elements' by next to nothing, and Bi's in Bi₂Se₃ by over half.", "We haven't compared a gradient at Tl with measurement, so the known error doesn't cover it.", "The gradients are those of the magnetic state, whose order, uneven filling of the orbitals or slight distortion can give a site a gradient or an asymmetry that the structure's symmetry forbids. Where it makes a site's atoms differ, the largest is given. An NQR line leaves out the hyperfine field of that order, which would split it.", "The remaining notes are on the crystal's structure and ground state.", "Without a U, r²SCAN can turn an insulating oxide or halide with moments into a metal.", "r²SCAN can give a metal moments that are too large, or that the real one lacks, and can choose the wrong order."], "caution": "Some of these results are doubtful; see the notes after them.", "structure": {"cell": {"a": 4.987, "c": 4.723}, "sites": [["Tl", "1a", 0, 0, 0], ["Cr", "1d", "1/3", "2/3", 0.5], ["Se", "1f", "2/3", "1/3", 0.5], ["O", "6l", 0.3809, 0.019, 0.7163]], "relaxed_in": "r²SCAN", "starting_structure": "a calculated one from the Alexandria database"}, "values": {"sites": {"Tl": {"Vzz_1e21_V_per_m2": -7.03, "asymmetry": 0.04}, "Cr": {"Vzz_1e21_V_per_m2": 1.59, "asymmetry": 0.05, "isotope": "53Cr", "quadrupole_coupling_size_MHz": 5.78, "highest_NQR_line_MHz": 2.89}, "Se": {"Vzz_1e21_V_per_m2": 2.11, "asymmetry": 0.05}, "O": {"Vzz_1e21_V_per_m2": 14.1, "asymmetry": 0.78, "Vzz_axis": "towards a neighbouring Se", "isotope": "17O", "quadrupole_coupling_size_MHz": 8.76, "highest_NQR_line_MHz": 2.4}}}, "ground_state": {"method": "r²SCAN", "program": "dft", "energy_above_hull_meV_per_atom": 83, "magnetic_order": "antiferromagnetic"}, "notes_on_the_results": {"notes": ["By Löwdin's projections, O's p orbital along the axis of Vzz holds 1.41 electrons, and the two across it 1.76 each on average. These counts move charge from anions to cations, so they compare only between sites with like neighbours, and to about 0.03 electron. In our tests such counts followed large changes of a gradient, but not always those of about 10%.", "At Tl, Cr and Se, a coarser mesh of k-points may change the gradient by up to a quarter, or by 0.04 × 10²¹ V/m² where it is small.", "The remaining notes are on the crystal's structure and ground state.", "A non-collinear magnetic order, of which none was calculated, is likely to be lower."]}, "run_times": {"this_property": ["r²SCAN single point with electric field gradients, 2 runs (18 atoms, spin-polarised): 1.7 min (490 k-points) and 3.6 min (1,008 k-points) on 16 vCPUs (Intel Xeon).", "r²SCAN single point (18 atoms, 490 k-points, spin-polarised): 3.2 min on 16 vCPUs (Intel Xeon).", "Together these used 2.3 vCPU-hours."]}}